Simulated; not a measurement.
{"material": "HfO2 with Ba on 6.25% of the cation sites and compensating vacancies on 3.12% of the O sites, as a (001) film at +2% biaxial strain", "series": ["HfO2 with n Ba on cation sites and n anion vacancies, in a cell of 32 formula units, as a (001) film at +2% strain: the number n changes", "Fluorite oxides with 2 Ba on cation sites and 2 anion vacancies, in a cell of 32 formula units, as a (001) film at +2% strain: the host changes", "HfO2 with 2 X on cation sites and 2 anion vacancies, in a cell of 32 formula units, as a (001) film at +2% strain: the element X changes", "HfO2 with 2 Ba on cation sites and 2 anion vacancies, in a cell of 32 formula units, as a (001) film: the strain changes"], "method": "Plane-wave PAW DFT in our DFT code, with static nuclei, in a neutral periodic cell of 32 formula units, Hf30Ba2O62. Structures were searched with the learned potential PET-MAD, which also proposed the steps, and relaxed on r²SCAN+rVV10's forces at the k-point (¼, ¼, ¼). Values in r²SCAN, PBEsol and LDA are each relaxed again in that functional, on its own lattice, and HSE06's are single points on the r²SCAN+rVV10 structures. Energies, gaps and charges are taken on four k-points that include Γ, after a search for lower electronic states, which also tries spin in the main method, and in the others if the gap is narrow. A gap is between the last filled and the first empty level there, a defect's included. The smooth cutoff is centred at 570 eV, or 510 eV in HSE06. The film is a bulk cell with no surfaces, whose plane is held at this strain from the same composition's stress-free polar phase (positive is tensile). It can stretch and shear out of that plane. The polar phase's long axis is a, its polar and spacer layers alternate along b, and its polar axis is c. Space groups are those of the pure oxides. Each phase was tested for a plateau by relaxing its atoms further, towards 0.001 eV/Å, and then its cell if they moved, and any fall of over 0.5 meV per formula unit was kept. The cations are in one fixed quasi-random arrangement. Coordinations are Hoppe's effective ones, with their weighted bond lengths. PET-MAD tried each compensating vacancy or guest anion on each site in turn, separately in each stress-free phase. With several such vacancies that reaches only a few of their arrangements, so a phase's lowest one may lie several to tens of meV per formula unit under the one that is given. The search for the tetragonal phase leans against forms in which Hf and Zr lose their eighth bond, and of two searches for a sevenfold phase, one that keeps it whole is preferred to one that half collapses. Each rival phase is clamped to the same plane, in the lowest of the orientations that fit it best. The polar phase has the film's named orientation, and is listed again in its own lowest one, which is the fair match for its rivals. Lattices are in the first one's axes. The orientations that are tried follow the pure phase's shape and symmetry, so with dopants or vacancies an untried one can lie lower. The other methods keep the main one's orientations, which needn't be their lowest, as the functionals differ in how far they favour a denser one. A phase that wasn't found may last in an orientation that fits less well. Two cells' levels are lined up by the mean electrostatic potential at their O atoms. There is no vibrational, surface or interface energy.", "known_errors": ["The checks against measurements give mean differences, for r²SCAN+rVV10 unless another method is named. Our marks were set beforehand. A value's is in brackets, and changes between compositions or stresses have to be within 50% of their size, with 80% going the right way.", "The polar phase's lattice constants, against measured ones of HfO2 with Ce, Y or Zr and of ZrO2: 0.6% off on 16 values (mark 1%). This met our marks.", "The HSE06 gap, against a film of Hf0.5Zr0.5O2: 6% too high on 1 value (mark 10%). This met our marks.", "The tetragonal phase's energy over the monoclinic's at 0 K, against the heats of that change in hot HfO2 and ZrO2: 28% too high on 2 values (mark 30%); the change is 98% off. This missed our marks.", "Whether the dopants with which one lab found a high remanent polarisation (Y, La, Sr, Ba, Nd, Sm and Er) favour polar over monoclinic HfO2, at 6.25%, more than those with a low one (Al, Ga, In, Mg, Co and Ni): 42 of 42 pairs go the right way. This met our marks. The order within either group wasn't tested.", "Which way HfO2's phases move with more Y, Sr, Ba, Mg or Ce, against experiment: 5 of 6 go the right way. This met our marks. The wrong one is Mg's.", "Other dopants weren't checked, nor the effects of vacancies or strain.", "VASP's r²SCAN+rVV10 differs by 6% on 23 energies (of 36 meV per formula unit on average).", "In undoped crystals, on 33 energies (of 47 meV per formula unit on average), the differences from the RPA are 6% for r²SCAN+rVV10, 33% for r²SCAN, 13% for PBEsol, 35% for LDA and 50% for HSE06.", "A doped cell's stress-free phases are searched twice, the second time harder. So a lower form may remain.", "Another quasi-random arrangement of the dopants changed 84 energies between phases by 24% on average, and 28 meV per formula unit at most."], "doubts": ["Some of these results are doubtful; see the notes after them."], "energy_over_the_polar_phase_meV_per_formula_unit": {"monoclinic (P2₁/c)": {"r²SCAN+rVV10": -27.8, "r²SCAN": -44.6, "PBEsol": -42.1, "LDA": -29.6, "HSE06": -44.5, "methods_agree_on_the_sign": "yes"}, "antipolar orthorhombic (Pbca)": {"r²SCAN+rVV10": -42.4, "r²SCAN": -35.7, "PBEsol": -38.1, "LDA": -43.0, "HSE06": -27.0, "methods_agree_on_the_sign": "yes"}, "tetragonal (P4₂/nmc)": {"r²SCAN+rVV10": 9.8, "r²SCAN": 6.6, "PBEsol": 3.7, "LDA": 4.4, "HSE06": 3.7, "methods_agree_on_the_sign": "yes"}, "best-oriented polar": {"r²SCAN+rVV10": -19.5, "r²SCAN": -18.2, "PBEsol": -18.2, "LDA": -19.4, "HSE06": -11.2, "methods_agree_on_the_sign": "yes"}}, "lowest_of_these": {"r²SCAN+rVV10": "antipolar", "r²SCAN": "monoclinic", "PBEsol": "monoclinic", "LDA": "antipolar", "HSE06": "monoclinic"}, "changes": {"from": "HfO2 with Ba on 6.25% of the cation sites and compensating vacancies on 3.12% of the O sites, as a (001) film at 0% biaxial strain", "the monoclinic (P2₁/c) phase's energy over that of the polar phase in the film's named orientation, in meV per formula unit": {"r²SCAN+rVV10": -57.6, "r²SCAN": -57.3, "PBEsol": -52.0, "LDA": -53.3, "HSE06": -47.1, "methods_agree_on_the_sign": "yes"}, "the antipolar orthorhombic (Pbca) phase's energy over that of the polar phase in the film's named orientation, in meV per formula unit": {"r²SCAN+rVV10": -16.1, "r²SCAN": -12.0, "PBEsol": -14.9, "LDA": -18.6, "HSE06": -3.0, "methods_agree_on_the_sign": "yes"}, "the tetragonal (P4₂/nmc) phase's energy over that of the polar phase in the film's named orientation, in meV per formula unit": {"r²SCAN+rVV10": -14.0, "r²SCAN": -14.4, "PBEsol": -11.5, "LDA": -9.5, "HSE06": -11.2, "methods_agree_on_the_sign": "yes", "note": "In the other case the tetragonal cell has lost many of its eighth bonds."}, "the best-oriented polar phase's energy over that of the polar phase in the film's named orientation, in meV per formula unit": {"r²SCAN+rVV10": -19.5, "r²SCAN": -18.2, "PBEsol": -18.2, "LDA": -19.4, "HSE06": -11.2, "methods_agree_on_the_sign": "yes"}, "the polar phase's gap, in eV": {"r²SCAN+rVV10": -0.1, "r²SCAN": -0.11, "PBEsol": -0.09, "LDA": -0.09, "HSE06": -0.1, "methods_agree_on_the_sign": "yes"}, "the polar phase's last filled and first empty levels, in eV": {"HSE06": [-0.04, -0.14]}}, "phases": {"polar orthorhombic (Pca2₁)": {"search": "PET-MAD relaxed 17 starts, of which 17 kept this phase, and r²SCAN+rVV10 refined 1.", "r²SCAN+rVV10": {"a_b_c_A": [5.384, 5.114, 5.047], "volume_per_cation_site_A3": 34.74, "by_element": {"Ba": {"coordination": 6.9, "bond_A": 2.621, "bader_charge_e": 1.54}, "Hf": {"coordination": 6.4, "bond_A": 2.133, "bader_charge_e": 2.72}, "O": {"coordination": 3.2, "bond_A": 2.135, "bader_charge_e": -1.37}}, "mean_anion_shifts_from_fluorite_A": {"tetragonal_along_a": 0.377, "polar_along_c": 0.266, "antipolar_along_c": 0.277}, "mean_stress_in_the_plane_GPa": 7.3, "rms_shift_from_the_pure_phase_A": 0.18}, "r²SCAN": {"a_b_c_A": [5.401, 5.13, 5.071], "angles_deg": [90.0, 89.9, 90.0]}, "PBEsol": {"a_b_c_A": [5.379, 5.117, 5.045]}, "LDA": {"a_b_c_A": [5.33, 5.072, 4.991], "angles_deg": [90.1, 90.0, 90.0]}, "gap_eV": {"r²SCAN+rVV10": 4.27, "r²SCAN": 4.3, "PBEsol": 3.72, "LDA": 3.69, "HSE06": 5.34}, "lowest_sites_found": [{"what": "anion vacancy", "bonded_sites": ["Ba", "Hf", "Hf"], "nearest_dopant_A": 2.1, "nearest_vacancy_A": 7.0}, {"what": "anion vacancy", "bonded_sites": ["Ba", "Hf", "Hf"], "nearest_dopant_A": 2.1, "nearest_vacancy_A": 7.0}]}, "monoclinic (P2₁/c)": {"search": "PET-MAD relaxed 18 starts, of which 18 kept this phase, and r²SCAN+rVV10 refined 2.", "r²SCAN+rVV10": {"a_b_c_A": [5.384, 5.114, 5.144], "angles_deg": [90.0, 97.6, 90.0], "volume_per_cation_site_A3": 35.1, "by_element": {"Ba": {"coordination": 6.2, "bond_A": 2.582, "bader_charge_e": 1.54}, "Hf": {"coordination": 6.3, "bond_A": 2.114, "bader_charge_e": 2.71}, "O": {"coordination": 3.2, "bond_A": 2.119, "bader_charge_e": -1.36}}, "mean_stress_in_the_plane_GPa": -0.1}, "r²SCAN": {"a_b_c_A": [5.401, 5.13, 5.159], "angles_deg": [90.0, 97.6, 90.0]}, "PBEsol": {"a_b_c_A": [5.379, 5.117, 5.147], "angles_deg": [90.0, 97.9, 90.0]}, "LDA": {"a_b_c_A": [5.33, 5.072, 5.101], "angles_deg": [90.0, 98.0, 90.0]}, "gap_eV": {"r²SCAN+rVV10": 4.14, "r²SCAN": 4.16, "PBEsol": 3.6, "LDA": 3.56, "HSE06": 5.2}, "last_filled_and_first_empty_levels'_shifts_from_the_polar_phase_eV": {"HSE06": [-0.04, -0.17]}, "lowest_sites_found": [{"what": "anion vacancy", "bonded_sites": ["Ba", "Hf", "Hf"], "nearest_dopant_A": 2.0, "nearest_vacancy_A": 6.2}, {"what": "anion vacancy", "bonded_sites": ["Ba", "Hf", "Hf"], "nearest_dopant_A": 2.0, "nearest_vacancy_A": 6.2}]}, "antipolar orthorhombic (Pbca)": {"search": "PET-MAD relaxed 18 starts, of which 18 kept this phase, and r²SCAN+rVV10 refined 1.", "r²SCAN+rVV10": {"a_b_c_A": [5.384, 5.114, 4.937], "volume_per_cation_site_A3": 33.98, "by_element": {"Ba": {"coordination": 7.1, "bond_A": 2.643, "bader_charge_e": 1.54}, "Hf": {"coordination": 6.5, "bond_A": 2.134, "bader_charge_e": 2.72}, "O": {"coordination": 3.2, "bond_A": 2.134, "bader_charge_e": -1.36}}, "mean_stress_in_the_plane_GPa": 4.5}, "r²SCAN": {"a_b_c_A": [5.401, 5.13, 4.959]}, "PBEsol": {"a_b_c_A": [5.379, 5.117, 4.937]}, "LDA": {"a_b_c_A": [5.33, 5.072, 4.888]}, "gap_eV": {"r²SCAN+rVV10": 4.61, "r²SCAN": 4.64, "PBEsol": 4.05, "LDA": 4.0, "HSE06": 5.75}, "last_filled_and_first_empty_levels'_shifts_from_the_polar_phase_eV": {"HSE06": [-0.11, 0.29]}, "lowest_sites_found": [{"what": "anion vacancy", "bonded_sites": ["Ba", "Hf", "Hf"], "nearest_dopant_A": 2.0, "nearest_vacancy_A": 6.5}, {"what": "anion vacancy", "bonded_sites": ["Ba", "Hf", "Hf"], "nearest_dopant_A": 2.0, "nearest_vacancy_A": 6.5}]}, "tetragonal (P4₂/nmc)": {"search": "PET-MAD relaxed 17 starts, of which 17 kept this phase, and r²SCAN+rVV10 refined 1.", "r²SCAN+rVV10": {"a_b_c_A": [5.384, 5.114, 5.05], "angles_deg": [90.0, 89.8, 90.0], "volume_per_cation_site_A3": 34.76, "by_element": {"Ba": {"coordination": 7.4, "bond_A": 2.637, "bader_charge_e": 1.55}, "Hf": {"coordination": 6.3, "bond_A": 2.128, "bader_charge_e": 2.72}, "O": {"coordination": 3.1, "bond_A": 2.134, "bader_charge_e": -1.37}}, "mean_stress_in_the_plane_GPa": 5.4, "rms_shift_from_the_pure_phase_A": 0.38, "share_of_Hf_and_Zr_with_eight_bonds_of_those_that_vacancies_allow": 0.27}, "r²SCAN": {"a_b_c_A": [5.401, 5.13, 5.068], "angles_deg": [89.8, 90.1, 90.0]}, "PBEsol": {"a_b_c_A": [5.379, 5.117, 5.046], "angles_deg": [89.9, 89.7, 90.0]}, "LDA": {"a_b_c_A": [5.33, 5.072, 4.998], "angles_deg": [90.0, 89.5, 90.0]}, "gap_eV": {"r²SCAN+rVV10": 4.7, "r²SCAN": 4.73, "PBEsol": 4.16, "LDA": 4.12, "HSE06": 5.84}, "last_filled_and_first_empty_levels'_shifts_from_the_polar_phase_eV": {"HSE06": [-0.09, 0.41]}, "lowest_sites_found": [{"what": "anion vacancy", "bonded_sites": ["Ba", "Hf", "Hf", "Hf"], "nearest_dopant_A": 2.1, "nearest_vacancy_A": 5.8}, {"what": "anion vacancy", "bonded_sites": ["Ba", "Hf", "Hf", "Hf"], "nearest_dopant_A": 2.1, "nearest_vacancy_A": 5.8}]}, "non-polar orthorhombic (Pbcn)": {"search": "PET-MAD relaxed 2 starts, of which 0 kept this phase, and r²SCAN+rVV10 refined 1.", "not_found": "In r²SCAN+rVV10 it relaxed to a structure nearer to the monoclinic phase. It ended 0.22 Å rms from the pure monoclinic phase, with 0 atoms over 0.7 Å from its sites, and 24% of the way to the tetragonal phase. That end lies at -21.9 meV per formula unit from the polar phase."}, "best-oriented polar": {"search": "PET-MAD relaxed 18 starts, of which 18 kept this phase, and r²SCAN+rVV10 refined 2.", "r²SCAN+rVV10": {"a_b_c_A": [5.384, 5.114, 4.974], "angles_deg": [90.2, 90.0, 90.0], "volume_per_cation_site_A3": 34.23, "by_element": {"Ba": {"coordination": 6.7, "bond_A": 2.615, "bader_charge_e": 1.54}, "Hf": {"coordination": 6.4, "bond_A": 2.129, "bader_charge_e": 2.72}, "O": {"coordination": 3.2, "bond_A": 2.13, "bader_charge_e": -1.36}}, "mean_stress_in_the_plane_GPa": 3.7}, "r²SCAN": {"a_b_c_A": [5.401, 5.13, 4.995], "angles_deg": [90.1, 90.0, 90.0]}, "PBEsol": {"a_b_c_A": [5.379, 5.117, 4.975], "angles_deg": [90.1, 90.0, 90.0]}, "LDA": {"a_b_c_A": [5.33, 5.072, 4.925], "angles_deg": [90.2, 90.0, 90.0]}, "gap_eV": {"r²SCAN+rVV10": 4.39, "r²SCAN": 4.42, "PBEsol": 3.82, "LDA": 3.79, "HSE06": 5.46}, "last_filled_and_first_empty_levels'_shifts_from_the_polar_phase_eV": {"HSE06": [-0.02, 0.11]}}}, "r²SCAN+rVV10_structure_of_the_polar_phase": {"cell_A": [[10.767, 0.0, 0.0], [0.0, 10.227, 0.0], [0.007, -0.017, 10.095]], "fractional_positions": {"Ba": "0.9897 0.9698 0.9864; 0.2581 0.4742 0.2353", "Hf": "0.0182 0.0111 0.5002; 0.9803 0.2438 0.2480; 0.9780 0.2511 0.7545; 0.0115 0.5190 0.0032; 0.0219 0.5042 0.4973; 0.9909 0.7405 0.2579; 0.9906 0.7302 0.7269; 0.2286 0.0160 0.2568; 0.2362 0.0038 0.7449; 0.2533 0.2331 0.9773; 0.2662 0.2388 0.5086; 0.2327 0.5102 0.7531; 0.2719 0.7506 0.0058; 0.2707 0.7436 0.4968; 0.5117 0.0173 0.0046; 0.5208 0.0091 0.5044; 0.4998 0.2353 0.2617; 0.4837 0.2469 0.7521; 0.5101 0.5102 0.9963; 0.5154 0.5148 0.4989; 0.4882 0.7501 0.2546; 0.4831 0.7456 0.7506; 0.7413 0.0120 0.2469; 0.7338 0.0125 0.7484; 0.7600 0.2504 0.0027; 0.7698 0.2452 0.5013; 0.7378 0.5136 0.2588; 0.7314 0.5121 0.7509; 0.7464 0.7369 0.0120; 0.7677 0.7479 0.5029", "O": "0.1500 0.1663 0.1339; 0.1115 0.1491 0.3768; 0.1391 0.1373 0.6218; 0.1182 0.1580 0.8637; 0.0403 0.4116 0.1713; 0.1751 0.3993 0.4573; 0.0633 0.4166 0.6886; 0.1841 0.4179 0.9425; 0.1205 0.6736 0.1114; 0.1149 0.6457 0.3787; 0.1390 0.6441 0.6209; 0.1062 0.6452 0.8653; 0.0698 0.9164 0.2212; 0.1913 0.9181 0.4450; 0.0649 0.9089 0.6894; 0.2035 0.9065 0.9178; 0.3905 0.1409 0.1198; 0.3678 0.1147 0.3718; 0.3932 0.1115 0.6236; 0.3637 0.1053 0.8696; 0.4255 0.3503 0.4213; 0.3146 0.3394 0.6872; 0.4231 0.3476 0.9265; 0.4025 0.6354 0.1141; 0.3810 0.6229 0.3804; 0.3851 0.6061 0.6273; 0.3594 0.6146 0.8740; 0.3251 0.8620 0.1752; 0.4350 0.8537 0.4267; 0.3238 0.8425 0.6737; 0.4469 0.8493 0.9241; 0.6355 0.1440 0.1276; 0.6215 0.1406 0.3786; 0.6393 0.1480 0.6267; 0.6048 0.1429 0.8781; 0.5325 0.4072 0.1736; 0.6744 0.4059 0.4248; 0.5668 0.4137 0.6802; 0.6768 0.4158 0.9273; 0.6349 0.6344 0.1317; 0.6194 0.6485 0.3783; 0.6374 0.6456 0.6275; 0.6101 0.6466 0.8777; 0.5776 0.9086 0.1717; 0.6869 0.9093 0.4251; 0.5723 0.9092 0.6763; 0.7063 0.9134 0.9286; 0.8743 0.1245 0.1285; 0.8660 0.1061 0.3772; 0.8907 0.1142 0.6235; 0.8459 0.1343 0.8633; 0.7995 0.3479 0.1804; 0.9263 0.3466 0.4237; 0.8142 0.3508 0.6722; 0.9210 0.3623 0.9219; 0.8772 0.6115 0.1235; 0.8639 0.6122 0.3742; 0.8846 0.6030 0.6213; 0.8631 0.6496 0.8745; 0.8279 0.8495 0.1678; 0.9359 0.8383 0.4426; 0.8230 0.8473 0.6821"}}, "notes_on_the_results": {"doubts": ["The cell that is listed as the monoclinic phase is strongly distorted, and lies 25% of the way to the tetragonal phase.", "The cell that is listed as tetragonal is so only on average. It has distorted with the cell's own period, and only 27% of the Hf and Zr that could have eight bonds keep them. An undistorted tetragonal phase would lie higher."]}, "run_times": ["one phase's search with PET-MAD, and its r²SCAN+rVV10 relaxations in our DFT code, 5 runs (94 atoms): 995 to 1,939 s each on 4 vCPUs (AMD EPYC).", "one phase's search with PET-MAD, and its r²SCAN+rVV10 relaxations in our DFT code, 5 runs (94 atoms): 2,187 to 3,698 s each on 8 vCPUs (AMD EPYC).", "tighter r²SCAN+rVV10 relaxations of the phases in our DFT code, 6 runs (94 atoms): 53 to 110 s each on 8 vCPUs (AMD EPYC, AMD EPYC 9755).", "one phase's r²SCAN+rVV10 relaxations in our DFT code as a clamped film, with starts and steps from PET-MAD, 6 runs (94 atoms): 152 to 497 s each on 8 vCPUs (AMD EPYC, AMD EPYC 9755, Intel Xeon).", "r²SCAN+rVV10 single points in our DFT code, with a search for lower electronic states and Bader charges (94 atoms): 2,230 s on 8 vCPUs (AMD EPYC 9755).", "the phases, bands and saddle relaxed again in r²SCAN, in our DFT code, with steps from PET-MAD (94 atoms): 936 s on 8 vCPUs (AMD EPYC 9755).", "tighter r²SCAN relaxations of the phases in our DFT code (94 atoms): 420 s on 8 vCPUs (AMD EPYC 9755).", "r²SCAN single points in our DFT code, with a search for lower electronic states (94 atoms): 834 s on 8 vCPUs (AMD EPYC 9755).", "the phases, bands and saddle relaxed again in PBEsol, in our DFT code, with steps from PET-MAD (94 atoms): 723 s on 8 vCPUs (AMD EPYC 9755).", "tighter PBEsol relaxations of the phases in our DFT code (94 atoms): 313 s on 8 vCPUs (AMD EPYC 9755).", "PBEsol single points in our DFT code, with a search for lower electronic states (94 atoms): 220 s on 8 vCPUs (AMD EPYC 9755).", "the phases, bands and saddle relaxed again in LDA, in our DFT code, with steps from PET-MAD (94 atoms): 902 s on 8 vCPUs (AMD EPYC 9755).", "tighter LDA relaxations of the phases in our DFT code (94 atoms): 269 s on 8 vCPUs (AMD EPYC 9755).", "LDA single points in our DFT code, with a search for lower electronic states (94 atoms): 250 s on 8 vCPUs (AMD EPYC 9755).", "HSE06 single points in our DFT code, with a search for lower electronic states (94 atoms): 64 s on one H100."]}